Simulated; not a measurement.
{"formula": "Ba2SrSi2", "space_group": "P4/mbm", "property": "Bader charges", "method": {"name": "r²SCAN, with Bader's analysis of the density", "program": "our DFT code", "known_error": "In our tests on over 100 crystals, our DFT code's and VASP's mean charges of an element differed by 0.01 e in the median, and by about 0.3 e at most, in perchlorates, where our DFT code's match a calculation with all the electrons."}, "notes": ["A Bader charge is not an oxidation state: in a salt it's usually smaller, and in an alloy it also counts how the atoms share the space.", "Our own script averages the atoms' charges, and gives any maximum of the density on a bond between two like atoms of a non-metal or metalloid to those atoms."], "caution": "Some of these results are doubtful; see the notes after them.", "values": {"mean_charges_e": null}, "structure": {"cell": {"a": 8.245, "c": 5.203}, "sites": [["Ba", "4g", 0.1693, 0.6693, 0], ["Sr", "2b", 0, 0, 0.5], ["Si", "4h", 0.398, 0.898, 0.5]], "relaxed_in": "r²SCAN", "starting_structure": "a calculated one from the Alexandria database"}, "ground_state": {"method": "r²SCAN", "program": "our DFT code", "energy_above_hull_meV_per_atom": 79, "magnetic_order": "ferrimagnetic", "kind_of_order_is_decided_in_this_method": false}, "notes_on_the_results": {"notes": ["A run for this analysis departs from the ground state's: a moment differs by 0.58 μB. So one of the two isn't converged, or they are in different states. For that reason its figures, which follow, don't count as the crystal's values.", "Bader charges, in e, as each element's mean: Ba +1.06, Sr +0.85 and Si −1.49.", "The atoms' regions have mean volumes, in Å³, of: Ba 32.4, Sr 32.2 and Si 39.9.", "The remaining notes are on the crystal's structure and ground state.", "The magnetic order is undecided, since a rougher run with opposed spins, which are slight within the atomic spheres, ended near or below parallel spins and wasn't followed up. DFT often gives a metal weak moments that the real one lacks, so this one's may not be real."]}, "run_times": {"this_property": ["Our DFT code, r²SCAN single point with Bader charges (10 atoms, 250 k-points, spin-polarised): 29 s on 16 vCPUs (AMD EPYC)."]}}